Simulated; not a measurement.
{"material": "P6/mmm YGa₂(10-11) on P6₃/mmc Ti₂InN(0001)", "family": "joints between two conductors", "design": {"substrate": "Ti2InN", "film": "YGa2", "fit": 1}, "method": "One abrupt interface between two stoichiometric slabs in vacuum, at 0 K, with the film strained to the substrate. Indices are on the axes of each space group's standard setting. Each crystal was relaxed beforehand in r²SCAN+rVV10 in VASP. The learned potential PET-MAD ranked its faces and endings, and with D3 chose the arrangement, and but for magnetic metals and some other magnets set the film's thinning and inner displacements and each slab's far face, which DFT holds as they are. r²SCAN+rVV10 in our DFT code (PAW, 480 eV, dipole correction) relaxed up to 6 Å on each side of the interface, and the same atoms of each slab alone, for up to three pairs of endings. The values are those of the pair with the highest work of separation less the cost of its two cuts, which is the potential's less what the bare slabs gain in DFT.", "check_against_measurements": {"summary": "The works were compared with published values for 30 pairs. The 6 pairs of solid elements, whose values rest on estimated surface energies, were 0.27 J/m² off (root mean square), but the 24 of a metal on a carbide, nitride or boride, mostly measured as liquid drops and then raised by 28% (the median by which the solid metals' calculated surface energies exceed their liquids' measured surface tensions), were 1.3 J/m² too high on average, and their differences hardly beat predicting none (1.15 against 1.26 J/m²). The work functions of 41 faces, nearly all of elements, were 0.31 eV off, and 0.11 eV too low on average. Works between other compounds, and the distance, are unchecked. About a fifth of the library was added after this comparison: most of its magnets, ordered alloys and semimetals, every crystal of over 24 atoms, and those with Pr, Nd or a noble gas.", "properties": {"work of separation": {"bar": "missed, with an error in a change of 1.18 J/m², against a bar of 0.45 and 1.44 for predicting no change", "least_change_taken_as_resolved": "1.45 J/m²"}, "contact potential": {"bar": "missed, with an error in a change of 0.41 eV, against a bar of 0.30 and 0.82 for predicting no change", "least_change_taken_as_resolved": "0.45 eV"}}}, "warnings": ["Nothing tests how far the two crystals would react in time, or whether this interface could be grown. Other faces, endings or oxygen contents can give very different values."], "substrate": {"formula": "Ti2InN", "space_group": "P6_3/mmc", "lattice_lengths_A": [3.065, 3.065, 13.999], "face": "(0001)", "cells_in_the_ending": 1, "outer_planes_before_relaxing": "Ti, N at 1.1 Å, Ti at 2.2 Å", "on_the_relaxed_bare_face": "each element's outermost atom lies at a depth of 0.0 Å for Ti, 1.1 Å for N and 4.6 Å for In", "bare_work_function_eV": 4.87}, "film": {"formula": "YGa2", "space_group": "P6/mmm", "lattice_lengths_A": [4.164, 4.164, 4.111], "face": "(10-11)", "cells_in_the_ending": 1, "outer_planes_before_relaxing": "Ga, Y at 0.5 Å, Ga at 0.9 Å, Ga at 2.7 Å", "on_the_relaxed_bare_face": "each element's outermost atom lies at a depth of 0.0 Å for Ga and 0.4 Å for Y", "note": "The lattice lengths are the unstrained crystal's, and the bare levels the strained film's.", "bare_work_function_eV": 4.16}, "fit": "3 cells of YGa₂(10-11) on 8 of Ti₂InN(0001), with [01-1-1] along [5-4-10], in 65.1 Å² and 109 atoms; the film is strained by −1.8% and −2.9% in the plane and +1.7% along its normal", "values": {"work_of_separation_J_per_m2": 3.37, "shortest_distance_across_A": 2.59, "contact_potential_eV": -0.72}, "standard_errors": {}, "definitions": {"work_of_separation_J_per_m2": "The energy to part the interface into two relaxed slabs, with the film still strained.", "shortest_distance_across_A": "The shortest distance between an atom of the substrate and one of the film.", "contact_potential_eV": "The film's work function less the substrate's, on the bare faces that join."}, "search": ["the learned potential PET-MAD, with D3's dispersion, relaxed 32 placings of 2 pairs of endings, and has a work of separation of 3.77 J/m² for this one", "Ti₂InN ends, before relaxing and in one cell of its face, in Ti, N at 1.1 Å, Ti at 2.2 Å", "YGa₂ ends, before relaxing and in one cell of its face, in Ga, Y at 0.5 Å, Ga at 0.9 Å, Ga at 2.7 Å"], "other_endings": [], "bonding": "shortest distance across 2.59 Å (Ga–Ti, the film's atom first); contacts within 1.17 times their covalent radii and 0.7 Å of both atoms' shortest: Ga–Ti 21.5 per nm² at 2.59–3.21 Å, Y–Ti 7.7 per nm² at 3.11–3.36 Å", "structure": {"cell_A": [[-1.532, 7.963, 0.0], [-7.662, -2.654, 0.0], [0.0, 0.0, 40.32]], "symbols": "In Ti N Ti In Ti N Ti In Ti N Ti In Ti N Ti In Ti N Ti In Ti N Ti In Ti N Ti In Ti N Ti In Ti N Ti In Ti N Ti In Ti N Ti In Ti N Ti In Ti N Ti In Ti N Ti In Ti N Ti In Ti N Ti Ga Y Ga Ga Y Ga Ga Y Ga Ga Y Ga Ga Y Ga Ga Y Ga Ga Y Ga Ga Y Ga Ga Y Ga Ga Y Ga Ga Y Ga Ga Y Ga Ga Y Ga Ga Y Ga Ga Y Ga", "substrate_atoms": 64, "positions_from_the_learned_potential_A": [[-6.14, 1.76, 7.4], [-4.6, 0.88, 9.86], [-6.13, -0.0, 10.97], [-6.13, 1.77, 12.07], [-4.6, 0.88, 14.43], [-6.13, 1.76, 16.78], [-6.1, -0.01, 17.89], [-4.56, 0.9, 18.98], [-7.67, 4.41, 7.4], [-6.13, 3.53, 9.86], [-7.67, 2.65, 10.97], [-7.67, 4.42, 12.07], [-6.13, 3.54, 14.43], [-7.67, 4.42, 16.76], [-7.68, 2.64, 17.84], [-6.17, 3.55, 18.93], [-3.07, 1.76, 7.4], [-1.54, 0.88, 9.86], [-3.07, -0.0, 10.97], [-3.07, 1.77, 12.07], [-1.53, 0.88, 14.43], [-3.06, 1.8, 16.8], [-3.06, 0.02, 17.84], [-1.5, 0.9, 18.93], [-4.61, 4.41, 7.4], [-3.07, 3.53, 9.86], [-4.6, 2.65, 10.97], [-4.6, 4.42, 12.07], [-3.06, 3.54, 14.43], [-4.58, 4.42, 16.79], [-4.59, 2.67, 17.87], [-3.12, 3.57, 19.21], [-4.61, -0.9, 7.4], [-4.6, 6.19, 9.86], [-6.13, 5.31, 10.97], [-4.6, -0.89, 12.07], [-4.6, 6.19, 14.43], [-4.6, -0.88, 16.76], [-6.14, 5.32, 17.81], [-4.63, 6.22, 18.93], [-7.67, -0.9, 7.4], [-6.13, -1.77, 9.86], [-1.54, 7.96, 10.97], [-7.67, -0.89, 12.07], [-6.13, -1.77, 14.43], [-7.65, -0.89, 16.79], [-9.17, 5.29, 17.89], [-6.11, -1.78, 19.02], [-1.54, 4.41, 7.4], [-7.67, 0.88, 9.86], [-1.54, 2.65, 10.97], [-1.54, 4.42, 12.07], [-7.66, 0.88, 14.43], [-1.56, 4.4, 16.8], [-1.56, 2.67, 17.92], [-7.66, 0.85, 18.94], [-3.07, 7.07, 7.4], [-1.54, 6.19, 9.86], [-3.07, 5.31, 10.97], [-3.07, 7.07, 12.07], [-1.53, 6.19, 14.43], [-3.06, 7.08, 16.78], [-3.08, 5.3, 17.88], [-1.53, 6.16, 18.98], [-4.33, 4.26, 32.92], [-3.62, 1.5, 32.48], [-6.27, 3.02, 32.14], [-2.05, 2.95, 30.27], [-4.73, 4.49, 29.75], [-3.76, 1.58, 29.3], [-5.14, 2.37, 27.51], [-2.16, 3.01, 27.05], [-4.79, 4.53, 26.58], [-6.15, 5.31, 24.78], [-5.21, 2.42, 24.28], [-2.28, 3.07, 24.03], [-3.39, 3.72, 22.04], [-8.17, 1.9, 21.78], [-5.26, 2.45, 21.1], [-0.76, -0.16, 32.92], [-1.58, 5.03, 32.48], [-4.23, 6.56, 32.14], [-7.67, 3.83, 30.27], [-1.15, 0.07, 29.75], [-1.72, 5.11, 29.3], [-3.1, 5.91, 27.51], [-7.78, 3.89, 27.05], [-1.21, 0.1, 26.58], [-2.56, 0.82, 24.75], [-3.18, 5.93, 24.28], [-7.97, 4.04, 23.84], [-8.92, 4.72, 21.5], [-5.99, 5.21, 21.77], [-3.24, 5.97, 21.1], [-6.38, 0.72, 32.92], [-7.2, 5.92, 32.48], [-0.65, 2.14, 32.14], [-4.09, -0.59, 30.27], [-6.77, 0.95, 29.75], [-5.81, -1.96, 29.3], [-7.18, -1.17, 27.51], [-4.2, -0.53, 27.05], [-6.83, 0.99, 26.58], [-8.13, 1.79, 24.74], [-7.28, -1.12, 24.19], [-4.43, -0.45, 23.83], [-5.49, 0.03, 21.49], [-2.67, 0.8, 21.77], [-7.73, -0.86, 21.11]], "relaxed_positions_A": [[-6.14, 1.76, 7.4], [-4.6, 0.88, 9.86], [-6.13, -0.0, 10.97], [-6.13, 1.77, 12.07], [-4.6, 0.88, 14.43], [-6.12, 1.74, 16.81], [-6.1, -0.01, 17.92], [-4.56, 0.89, 19.02], [-7.67, 4.41, 7.4], [-6.13, 3.53, 9.86], [-7.67, 2.65, 10.97], [-7.67, 4.42, 12.07], [-6.13, 3.54, 14.43], [-7.66, 4.42, 16.79], [-7.67, 2.63, 17.87], [-6.17, 3.56, 18.94], [-3.07, 1.76, 7.4], [-1.54, 0.88, 9.86], [-3.07, -0.0, 10.97], [-3.07, 1.77, 12.07], [-1.53, 0.88, 14.43], [-3.05, 1.79, 16.83], [-3.05, 0.01, 17.87], [-1.5, 0.9, 18.96], [-4.61, 4.41, 7.4], [-3.07, 3.53, 9.86], [-4.6, 2.65, 10.97], [-4.6, 4.42, 12.07], [-3.06, 3.54, 14.43], [-4.56, 4.4, 16.82], [-4.59, 2.66, 17.92], [-3.13, 3.57, 19.24], [-4.61, -0.9, 7.4], [-4.6, 6.19, 9.86], [-6.13, 5.31, 10.97], [-4.6, -0.89, 12.07], [-4.6, 6.19, 14.43], [-4.59, -0.89, 16.79], [-6.14, 5.31, 17.84], [-4.63, 6.21, 18.94], [-7.67, -0.9, 7.4], [-6.13, -1.77, 9.86], [-1.54, 7.96, 10.97], [-7.67, -0.89, 12.07], [-6.13, -1.77, 14.43], [-7.64, -0.9, 16.81], [-9.17, 5.29, 17.92], [-6.13, -1.77, 19.05], [-1.54, 4.41, 7.4], [-7.67, 0.88, 9.86], [-1.54, 2.65, 10.97], [-1.54, 4.42, 12.07], [-7.66, 0.88, 14.43], [-1.55, 4.4, 16.83], [-1.55, 2.66, 17.94], [-7.66, 0.85, 18.96], [-3.07, 7.07, 7.4], [-1.54, 6.19, 9.86], [-3.07, 5.31, 10.97], [-3.07, 7.07, 12.07], [-1.53, 6.19, 14.43], [-3.04, 7.08, 16.81], [-3.07, 5.3, 17.92], [-1.52, 6.16, 19.02], [-4.37, 4.29, 32.99], [-3.66, 1.52, 32.55], [-6.31, 3.05, 32.22], [-2.09, 2.97, 30.35], [-4.77, 4.51, 29.82], [-3.8, 1.6, 29.38], [-5.18, 2.39, 27.59], [-2.2, 3.03, 27.12], [-4.83, 4.55, 26.66], [-6.14, 5.31, 24.81], [-5.24, 2.44, 24.34], [-2.24, 3.06, 24.02], [-3.46, 3.76, 22.12], [-8.22, 1.93, 21.83], [-5.29, 2.46, 21.12], [-0.8, -0.14, 32.99], [-1.62, 5.06, 32.55], [-4.27, 6.59, 32.22], [-7.71, 3.86, 30.35], [-1.19, 0.09, 29.82], [-1.76, 5.14, 29.38], [-3.14, 5.93, 27.59], [-7.81, 3.91, 27.12], [-1.25, 0.13, 26.66], [-2.6, 0.85, 24.83], [-3.21, 5.96, 24.34], [-7.95, 4.04, 23.89], [-8.99, 4.79, 21.61], [-6.03, 5.25, 21.77], [-3.25, 5.99, 21.12], [-6.42, 0.75, 32.99], [-7.24, 5.94, 32.55], [-0.69, 2.16, 32.22], [-4.13, -0.57, 30.35], [-6.81, 0.98, 29.82], [-5.85, -1.94, 29.38], [-7.22, -1.14, 27.59], [-4.24, -0.51, 27.12], [-6.87, 1.01, 26.66], [-8.18, 1.82, 24.83], [-7.3, -1.1, 24.27], [-4.42, -0.45, 23.89], [-5.58, 0.07, 21.6], [-2.72, 0.83, 21.82], [-7.77, -0.83, 21.09]], "largest_force_eV_per_A": 0.017}, "run_times": ["structure search with the learned potential PET-MAD and D3 (109 atoms): 117 s on 16 vCPUs (AMD EPYC).", "r²SCAN+rVV10 relaxation of a slab in our DFT code, 3 runs (45 to 109 atoms): 50 to 308 s each on 16 vCPUs (Intel Xeon).", "r²SCAN+rVV10 single point of a slab in our DFT code, 3 runs (45 to 109 atoms): 17 to 172 s each on 16 vCPUs (AMD EPYC, Intel Xeon)."]}